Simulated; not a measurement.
{"formula": "C5H10", "space_group": "P2_1/c", "property": "effective masses", "method": {"name": "r²SCAN+rVV10 without spin–orbit coupling or phonons, as the bare bands' conductivity masses, averaged over each edge's carriers at 300 K", "program": "The DFT code and BoltzTraP2 26.3.1"}, "notes": ["A carrier's mass is the harmonic mean over directions.", "The distance to the next band is the least at one k-point, among the states within 0.1 eV of the edge.", "Coordinates of k are in the reciprocal axes of the conventional cell.", "The remaining notes are on the crystal's structure and ground state.", "In a crystal of molecules, the gap in r²SCAN+rVV10 was typically 35 to 45% narrower than by G₀W₀ in our tests."], "caution": "Some of these results are doubtful; see the notes after them.", "structure": {"cell": {"a": 9.385, "b": 5.19, "c": 9.784, "beta": 114.27}, "sites": [["C", "4e", 0.1431, 0.1387, 0.3384], ["C", "4e", 0.1678, 0.1339, 0.1932], ["C", "4e", 0.2432, 0.5864, 0.9337], ["C", "4e", 0.337, 0.044, 0.2455], ["C", "4e", 0.3464, 0.6758, 0.8536], ["H", "4e", 0.0201, 0.1223, 0.3185], ["H", "4e", 0.0905, 0.5093, 0.6159], ["H", "4e", 0.1438, 0.1812, 0.6348], ["H", "4e", 0.1698, 0.7431, 0.9426], ["H", "4e", 0.1853, 0.1781, 0.8964], ["H", "4e", 0.315, 0.5231, 0.0481], ["H", "4e", 0.2978, 0.6493, 0.2885], ["H", "4e", 0.3676, 0.5162, 0.654], ["H", "4e", 0.4165, 0.2007, 0.3055], ["H", "4e", 0.4659, 0.7211, 0.9317]], "relaxed_in": "r²SCAN+rVV10", "starting_structure": "a measured one from the Crystallography Open Database"}, "values": {"electron_mass_mₑ": 1.3, "electron_masses_by_direction_mₑ": {"at 10° from a": 0.94, "at 10° from the normal to the ab plane": 1.3, "along b": 1.8}, "electron_density_of_states_mass_mₑ": 1.3, "effective_density_of_conduction_states_at_300_K_per_cm3": 3.6e+19, "conduction_bottom_at": "Γ", "distance_to_the_next_conduction_band_eV": 0.46, "hole_mass_mₑ": 3.7, "hole_masses_by_direction_mₑ": {"normal to the ab plane": 2.6, "along b": 3.4, "along a": 6.7}, "hole_density_of_states_mass_mₑ": 5.7, "effective_density_of_valence_states_at_300_K_per_cm3": 3.4e+20, "valence_top_at": "near k = (0.47, 0.33, 0.03)", "distance_to_the_next_valence_band_eV": 0.0}, "ground_state": {"method": "r²SCAN+rVV10", "program": "dft", "energy_above_hull_meV_per_atom": 54, "magnetic_order": "none"}, "notes_on_the_results": {"notes": ["The remaining notes are on the crystal's structure and ground state.", "Its volume ends 8% smaller than in the measured structure from which it began. The calculation leaves out thermal and zero-point expansion.", "Another structure of this formula, one from the Materials Project in space group Pnma, whose strongest bonds, judged by their lengths, form chains, lies 23 meV per atom below the crystal.", "Another structure of this formula, a measured one (COD 2208541) in space group P2_1/c too, made of separate C₆H₁₂ molecules, lies 6 meV per atom below the crystal."], "on_the_method": {"known_error": "We have no test on crystals of molecules or on bands as narrow as its holes', whose masses depend strongly on the functional, and whose real carriers often hop as small polarons."}}, "run_times": {"this_property": ["r²SCAN+rVV10 single point with band energies, 7 runs (60 atoms, 24 k-points): from 7 s (bands at 1 k-point) to 43 s (bands at 320 k-points) on 16 vCPUs, summing to 2.6 min.", "BoltzTraP2, band interpolation and Boltzmann transport (60 atoms, 10 bands, 586 irreducible k-points): 18 s on 4 vCPUs (AMD EPYC).", "Together these used 43 vCPU-minutes."]}}